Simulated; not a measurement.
{"material": "NiB on CdTe(110)", "family": "metallic compounds on III–V and II–VI semiconductors", "design": {"semiconductor": "CdTe", "face": "(110)", "contact": "NiB"}, "name": "NiB on CdTe(110)", "semiconductor": "CdTe", "semiconductor_face": "(110)", "contact": "NiB", "contact_structure": "relaxed from COD 9008947", "contact_space_group": "Cmcm", "spin": "none, so any magnetic order is left out", "terminating_element": null, "segregated_element": null, "method": "Periodic cells of alternating semiconductor and contact, each with two interfaces and its own orientation of the contact, which takes the strain. The learned potential PET-MAD chose each cell's endings and arrangement. Our DFT code then relaxed all but the semiconductor's middle in r²SCAN (PAW, 480 eV). A barrier joins r²SCAN's Fermi level to the bulk's HSE06 band edges through the electrostatic potential in that middle, with spin–orbit coupling in the valence edge. It and the interface energy are means of the cell's two interfaces. The interface energy is against the bulk semiconductor and the strained contact, whose strain energy is the learned potential's, at the chemical potentials given, which are in the middle of any range that is left free, and against the pure element for any added atoms. That with no reservoir has each cell at the potentials that favour it least, of those that the two crystals allow. A relaxation has settled once its forces are under 0.12 eV/Å and the next step promises under 0.03 eV, or once they are under 0.35 eV/Å and two steps have gained under 0.03 eV.", "check_against_measurements": {"summary": "This method failed its comparison with measurements on such contacts. Against 47 published barriers of cleanly laid contacts on III–V crystals, nearly all pure metals and two on an antimony-covered face, it was 0.30 eV off (root mean square), and 0.19 eV too low on average. The difference between two contacts on one crystal was 0.22 eV off, which is worse than the 0.17 eV of predicting none, though the difference between two semiconductors under one metal did beat that. These compounds, the ordered alloys and interface energies are unchecked. So these values are this method's, and aren't known to be a real contact's.", "properties": {}}, "notes": ["with one cell, the barrier is that of the arrangement found, and another search could give a different one", "every interface is clean and at 0 K; the search lets the outer 3 to 4 Å of each crystal mix, which for a reactive metal can take up most or all of the contact, as that may be only 11 Å thick", "the search is short and can miss the lowest arrangement, and the barriers have no image lowering or band bending", "the k-mesh is shifted to leave out the zone's centre, so states at a band's very edge aren't sampled; a negative barrier means that the Fermi level lies in the band, and its size is rough", "VASP supplied the band edges' small steps from the k-mesh to the true extrema, and the spin–orbit shift", "the comparison with measurements above has no II–VI crystal; in a separate one, electron barriers on ZnS, ZnTe and CdTe were nearly 0.4 eV too low"], "caution": "Some of these results are doubtful; see the notes after them.", "electron_barrier_eV": 0.1, "hole_barrier_eV": 1.15, "hse06_band_gap_eV": 1.24, "interface_energy_J_per_m2": 0.83, "interface_energy_with_no_reservoir_J_per_m2": 1.28, "values_are": "means over the cells", "cells_without_a_result": 0, "barrier_standard_error_eV": 0.14, "barrier_standard_error_is": "from the 0.14 eV by which such a contact's cells usually scatter", "chemical_potentials_against_the_elements_eV": {"Cd": -0.57, "Te": -0.57, "Ni": -0.25, "B": -0.25}, "cells": [{"contact_face": "(110)", "contact_strains_percent": [2.1, -4.2], "area_angstrom2": 91.3, "formula": "B64Cd36Ni80Te38", "electron_barrier_eV": 0.1, "hole_barrier_eV": 1.15, "interface_energy_J_per_m2": 0.83, "k_mesh": [4, 2, 1], "largest_force_eV_per_angstrom": 0.04, "relaxation_settled": true, "thickest_mixed_layer_angstrom": 0.0, "contact_atoms": 144, "contact_atoms_over_3.6_angstrom_from_the_semiconductors": 98, "structure_from_the_learned_potential": {"lattice_angstrom": [[4.639, 6.561, 0.0], [-9.278, 6.561, 0.0], [3.812, -0.16, 41.239]], "species": ["Ni", "Ni", "Ni", "Ni", "Ni", "Ni", "Ni", "Ni", "B", "B", "B", "B", "B", "B", "B", "B", "B", "B", "B", "B", "B", "B", "B", "B", "Ni", "Ni", "Ni", "Ni", "Ni", "Ni", "Ni", "Ni", "Ni", "Ni", "Ni", "Ni", "Ni", "Ni", "Ni", "Ni", "Te", "Te", "Cd", "Te", "Cd", "Cd", "Te", "Te", "Te", "Cd", "Cd", "Te", "Cd", "Te", "Te", "Te", "Cd", "Cd", "Cd", "Te", "Te", "Te", "Cd", "Cd", "Cd", "Te", "Te", "Te", "Cd", "Cd", "Cd", "Te", "Te", "Te", "Cd", "Cd", "Cd", "Te", "Te", "Te", "Cd", "Cd", "Cd", "Te", "Te", "Te", "Cd", "Cd", "Cd", "Te", "Te", "Te", "Cd", "Cd", "Cd", "Cd", "Te", "Cd", "Te", "Cd", "Te", "Cd", "Cd", "Te", "Te", "Te", "Cd", "Te", "Cd", "Te", "Te", "Cd", "Te", "Cd", "Ni", "Ni", "Ni", "Ni", "Ni", "Ni", "Ni", "Ni", "Ni", "Ni", "Ni", "Ni", "Ni", "Ni", "Ni", "Ni", "B", "B", "B", "B", "B", "B", "B", "B", "B", "B", "B", "B", "B", "B", "B", "B", "Ni", "Ni", "Ni", "Ni", "Ni", "Ni", "Ni", "Ni", "Ni", "Ni", "Ni", "Ni", "Ni", "Ni", "Ni", "Ni", "B", "B", "B", "B", "B", "B", "B", "B", "B", "B", "B", "B", "B", "B", "B", "B", "Ni", "Ni", "Ni", "Ni", "Ni", "Ni", "Ni", "Ni", "Ni", "Ni", "Ni", "Ni", "Ni", "Ni", "Ni", "Ni", "B", "B", "B", "B", "B", "B", "B", "B", "B", "B", "B", "B", "B", "B", "B", "B", "Ni", "Ni", "Ni", "Ni", "Ni", "Ni", "Ni", "Ni"], "cartesian_positions_angstrom": [[-3.432, 8.339, -16.38], [-5.779, 9.989, -16.381], [-1.111, 6.694, -16.35], [1.185, 5.054, -16.35], [-1.113, 1.758, -16.331], [-3.46, 3.427, -16.327], [-8.105, 6.687, -16.337], [-5.773, 5.044, -16.331], [-6.944, 8.334, -15.552], [-4.589, 6.7, -15.533], [0.044, 3.448, -15.518], [-4.606, 11.643, -15.509], [-2.247, 10.019, -15.51], [-2.275, 5.074, -15.488], [2.377, 6.702, -15.485], [0.06, 8.386, -15.484], [-4.009, 10.019, -15.184], [0.635, 6.719, -15.134], [0.608, 1.776, -15.123], [-1.671, 8.349, -15.111], [-6.344, 6.682, -15.11], [-1.71, 3.433, -15.069], [-4.028, 5.064, -15.073], [2.93, 5.052, -15.055], [-5.2, 8.381, -14.616], [-2.832, 6.718, -14.557], [1.796, 3.434, -14.543], [1.811, 8.375, -14.525], [-0.53, 5.081, -14.494], [-2.838, 11.651, -14.454], [-0.539, 10.02, -14.44], [4.083, 6.71, -14.427], [-2.908, 9.107, -13.818], [-0.513, 2.593, -13.738], [-0.524, 7.507, -13.711], [-7.515, 7.539, -13.714], [1.736, 5.889, -13.69], [-2.846, 4.284, -13.657], [-5.12, 6.001, -13.664], [-5.166, 10.726, -13.658], [-4.685, 8.515, -12.208], [-4.101, 12.525, -12.188], [-2.538, 2.057, -12.021], [-0.163, 5.624, -11.947], [1.624, 3.099, -11.955], [-1.476, 9.011, -11.678], [-4.412, 4.712, -11.573], [-7.007, 8.387, -9.341], [2.32, 8.15, -9.266], [-4.677, 6.626, -9.363], [-9.208, 6.658, -9.225], [-2.288, 8.168, -9.112], [0.007, 6.538, -9.107], [-4.65, 4.988, -7.014], [-4.621, 11.501, -7.002], [-0.004, 4.842, -6.907], [-2.286, 9.907, -6.874], [-6.923, 9.844, -6.921], [-2.377, 3.304, -6.936], [-2.32, 8.201, -4.639], [-6.959, 8.201, -4.639], [-2.32, 1.64, -4.639], [-4.639, 6.561, -4.639], [-9.278, 6.561, -4.639], [0.0, 6.561, -4.639], [-4.639, 4.92, -2.32], [-4.639, 11.481, -2.32], [0.0, 4.92, -2.32], [-2.32, 9.841, -2.32], [-6.959, 9.841, -2.32], [-2.32, 3.28, -2.32], [-2.32, 8.201, 0.0], [-6.959, 8.201, 0.0], [-2.32, 1.64, 0.0], [-4.639, 6.561, 0.0], [-9.278, 6.561, 0.0], [0.0, 6.561, 0.0], [-4.639, 4.92, 2.32], [-4.639, 11.481, 2.32], [0.0, 4.92, 2.32], [-2.32, 9.841, 2.32], [-6.959, 9.841, 2.32], [-2.32, 3.28, 2.32], [-2.32, 8.201, 4.639], [-6.959, 8.201, 4.639], [-2.32, 1.64, 4.639], [-4.639, 6.561, 4.639], [-9.278, 6.561, 4.639], [0.0, 6.561, 4.639], [-4.606, 4.924, 6.937], [-4.62, 11.515, 6.996], [-0.004, 4.902, 6.967], [-2.296, 9.884, 6.903], [-6.938, 9.873, 6.928], [-2.309, 3.245, 6.964], [-4.642, 6.726, 9.101], [-2.233, 8.194, 9.197], [-9.223, 6.604, 9.319], [2.31, 8.153, 9.299], [0.022, 6.494, 9.302], [-6.961, 8.296, 9.31], [-2.436, 3.503, 11.337], [-2.162, 9.924, 11.386], [-4.675, 5.197, 11.457], [-4.524, 11.465, 11.612], [0.024, 4.827, 11.67], [-6.854, 9.854, 11.69], [-2.618, 8.602, 13.917], [-4.337, 6.322, 14.099], [-6.844, 8.213, 14.244], [-3.328, 3.09, 14.263], [-3.777, 11.787, 14.364], [2.614, 6.525, 14.386], [-0.493, 4.772, 14.466], [-3.837, 9.555, 16.021], [-6.261, 6.292, 16.022], [3.075, 4.667, 16.05], [0.727, 1.307, 16.046], [-1.58, 2.999, 16.078], [-1.57, 7.921, 16.08], [-3.874, 4.663, 16.086], [0.809, 6.289, 16.113], [-6.226, 8.735, 16.744], [0.748, 8.739, 16.79], [3.072, 7.093, 16.837], [-3.899, 7.069, 16.83], [0.716, 3.797, 16.846], [-1.586, 10.374, 16.852], [-1.551, 5.433, 16.858], [-3.899, 11.978, 16.905], [-5.067, 5.475, 17.409], [-5.041, 10.359, 17.408], [-0.395, 2.182, 17.442], [-0.4, 7.108, 17.438], [-2.728, 8.736, 17.462], [-7.379, 7.101, 17.469], [1.921, 5.425, 17.495], [-2.723, 3.824, 17.5], [-4.49, 8.717, 17.808], [2.49, 3.779, 17.829], [-6.792, 5.442, 17.84], [-2.153, 7.075, 17.839], [-4.493, 3.805, 17.851], [0.161, 0.53, 17.87], [0.168, 5.444, 17.873], [-2.155, 2.162, 17.878], [-5.629, 7.128, 18.658], [-0.963, 8.756, 18.676], [-3.293, 5.47, 18.673], [1.358, 2.19, 18.681], [1.347, 7.12, 18.684], [3.662, 5.466, 18.701], [-0.975, 3.829, 18.706], [-3.293, 10.376, 18.699], [-7.922, 6.299, 19.441], [-5.603, 9.574, 19.424], [-0.966, 1.38, 19.44], [1.358, 4.657, 19.449], [-3.288, 3.026, 19.449], [-0.965, 6.306, 19.439], [-5.605, 4.671, 19.437], [-3.288, 7.939, 19.426], [-4.42, 11.252, 20.232], [-6.734, 7.982, 20.229], [2.541, 6.339, 20.233], [0.223, 3.054, 20.238], [0.221, 7.979, 20.23], [-2.099, 4.706, 20.234], [-2.096, 9.618, 20.226], [-4.422, 6.346, 20.218], [-3.82, 9.639, 20.618], [-6.139, 6.37, 20.612], [3.14, 4.72, 20.621], [0.822, 1.444, 20.622], [0.822, 6.366, 20.62], [-1.497, 3.088, 20.629], [-1.501, 8.008, 20.614], [-3.821, 4.735, 20.614], [-4.944, 8.054, 21.389], [-2.625, 11.335, 21.389], [2.019, 3.13, 21.393], [4.337, 6.414, 21.394], [-0.301, 4.775, 21.397], [2.021, 8.054, 21.397], [-2.625, 6.418, 21.387], [-0.302, 9.698, 21.39], [-7.265, 7.232, 22.189], [-4.95, 10.51, 22.185], [-0.298, 2.31, 22.194], [2.017, 5.587, 22.186], [-2.624, 3.955, 22.183], [-0.306, 7.231, 22.182], [-4.948, 5.596, 22.181], [-2.625, 8.868, 22.181], [-3.751, 12.203, 22.958], [-6.076, 8.917, 22.965], [3.217, 7.278, 22.962], [0.889, 3.996, 22.967], [0.893, 8.921, 22.951], [-1.432, 5.638, 22.962], [-1.434, 10.563, 22.948], [-3.754, 7.277, 22.959], [-3.157, 10.592, 23.337], [-5.477, 7.301, 23.347], [3.808, 5.664, 23.349], [1.488, 2.385, 23.361], [1.494, 7.303, 23.345], [-0.833, 4.024, 23.351], [-0.83, 8.948, 23.336], [-3.151, 5.669, 23.347], [-4.294, 8.984, 24.126], [-6.605, 5.704, 24.152], [2.668, 4.06, 24.15], [0.368, 0.786, 24.155], [0.359, 5.696, 24.135], [-1.951, 2.425, 24.14], [-1.961, 7.335, 24.144], [-4.285, 4.072, 24.124]]}, "structure_relaxed_in_r2scan": {"lattice_angstrom": [[4.639, 6.561, 0.0], [-9.278, 6.561, 0.0], [3.807, -0.148, 41.28]], "species": ["Ni", "Ni", "Ni", "Ni", "Ni", "Ni", "Ni", "Ni", "B", "B", "B", "B", "B", "B", "B", "B", "B", "B", "B", "B", "B", "B", "B", "B", "Ni", "Ni", "Ni", "Ni", "Ni", "Ni", "Ni", "Ni", "Ni", "Ni", "Ni", "Ni", "Ni", "Ni", "Ni", "Ni", "Te", "Te", "Cd", "Te", "Cd", "Cd", "Te", "Te", "Te", "Cd", "Cd", "Te", "Cd", "Te", "Te", "Te", "Cd", "Cd", "Cd", "Te", "Te", "Te", "Cd", "Cd", "Cd", "Te", "Te", "Te", "Cd", "Cd", "Cd", "Te", "Te", "Te", "Cd", "Cd", "Cd", "Te", "Te", "Te", "Cd", "Cd", "Cd", "Te", "Te", "Te", "Cd", "Cd", "Cd", "Te", "Te", "Te", "Cd", "Cd", "Cd", "Cd", "Te", "Cd", "Te", "Cd", "Te", "Cd", "Cd", "Te", "Te", "Te", "Cd", "Te", "Cd", "Te", "Te", "Cd", "Te", "Cd", "Ni", "Ni", "Ni", "Ni", "Ni", "Ni", "Ni", "Ni", "Ni", "Ni", "Ni", "Ni", "Ni", "Ni", "Ni", "Ni", "B", "B", "B", "B", "B", "B", "B", "B", "B", "B", "B", "B", "B", "B", "B", "B", "Ni", "Ni", "Ni", "Ni", "Ni", "Ni", "Ni", "Ni", "Ni", "Ni", "Ni", "Ni", "Ni", "Ni", "Ni", "Ni", "B", "B", "B", "B", "B", "B", "B", "B", "B", "B", "B", "B", "B", "B", "B", "B", "Ni", "Ni", "Ni", "Ni", "Ni", "Ni", "Ni", "Ni", "Ni", "Ni", "Ni", "Ni", "Ni", "Ni", "Ni", "Ni", "B", "B", "B", "B", "B", "B", "B", "B", "B", "B", "B", "B", "B", "B", "B", "B", "Ni", "Ni", "Ni", "Ni", "Ni", "Ni", "Ni", "Ni"], "cartesian_positions_angstrom": [[-3.442, 8.309, -16.378], [-5.786, 9.958, -16.393], [-1.127, 6.684, -16.348], [1.177, 5.037, -16.362], [-1.125, 1.739, -16.34], [-3.46, 3.402, -16.331], [-8.105, 6.67, -16.356], [-5.781, 5.031, -16.332], [-6.945, 8.325, -15.56], [-4.581, 6.696, -15.532], [0.037, 3.441, -15.53], [-4.603, 11.628, -15.519], [-2.25, 10.001, -15.521], [-2.268, 5.064, -15.496], [2.37, 6.702, -15.504], [0.061, 8.374, -15.503], [-4.016, 10.004, -15.196], [0.636, 6.711, -15.144], [0.611, 1.786, -15.15], [-1.674, 8.335, -15.126], [-6.335, 6.685, -15.121], [-1.703, 3.426, -15.085], [-4.014, 5.056, -15.094], [2.935, 5.05, -15.086], [-5.2, 8.38, -14.581], [-2.825, 6.706, -14.526], [1.802, 3.445, -14.55], [1.809, 8.372, -14.512], [-0.523, 5.081, -14.475], [-2.834, 11.646, -14.462], [-0.532, 10.012, -14.443], [4.095, 6.709, -14.445], [-2.902, 9.111, -13.804], [-0.511, 2.576, -13.733], [-0.523, 7.501, -13.706], [-7.536, 7.534, -13.72], [1.752, 5.895, -13.686], [-2.845, 4.276, -13.65], [-5.128, 5.957, -13.676], [-5.158, 10.727, -13.652], [-4.688, 8.552, -12.186], [-4.084, 12.532, -12.184], [-2.498, 2.066, -12.011], [-0.112, 5.663, -11.918], [1.639, 3.102, -11.98], [-1.431, 9.008, -11.702], [-4.377, 4.735, -11.564], [-7.012, 8.388, -9.332], [2.32, 8.166, -9.235], [-4.664, 6.656, -9.397], [-9.218, 6.666, -9.24], [-2.274, 8.186, -9.103], [0.014, 6.549, -9.106], [-4.648, 5.01, -7.008], [-4.626, 11.502, -6.991], [-0.005, 4.848, -6.891], [-2.28, 9.914, -6.891], [-6.929, 9.84, -6.936], [-2.388, 3.315, -6.948], [-2.32, 8.201, -4.639], [-6.959, 8.201, -4.639], [-2.32, 1.64, -4.639], [-4.639, 6.561, -4.639], [-9.278, 6.561, -4.639], [0.0, 6.561, -4.639], [-4.639, 4.92, -2.32], [-4.639, 11.481, -2.32], [0.0, 4.92, -2.32], [-2.32, 9.841, -2.32], [-6.959, 9.841, -2.32], [-2.32, 3.28, -2.32], [-2.32, 8.201, 0.0], [-6.959, 8.201, 0.0], [-2.32, 1.64, 0.0], [-4.639, 6.561, 0.0], [-9.278, 6.561, 0.0], [0.0, 6.561, 0.0], [-4.639, 4.92, 2.32], [-4.639, 11.481, 2.32], [0.0, 4.92, 2.32], [-2.32, 9.841, 2.32], [-6.959, 9.841, 2.32], [-2.32, 3.28, 2.32], [-2.32, 8.201, 4.639], [-6.959, 8.201, 4.639], [-2.32, 1.64, 4.639], [-4.639, 6.561, 4.639], [-9.278, 6.561, 4.639], [0.0, 6.561, 4.639], [-4.606, 4.916, 6.914], [-4.619, 11.511, 6.977], [-0.01, 4.907, 6.96], [-2.297, 9.875, 6.925], [-6.945, 9.878, 6.937], [-2.31, 3.238, 6.984], [-4.651, 6.719, 9.085], [-2.238, 8.185, 9.195], [-9.212, 6.598, 9.31], [2.312, 8.142, 9.301], [0.016, 6.487, 9.319], [-6.96, 8.3, 9.29], [-2.422, 3.498, 11.349], [-2.177, 9.922, 11.399], [-4.674, 5.177, 11.405], [-4.522, 11.475, 11.575], [0.037, 4.816, 11.658], [-6.829, 9.832, 11.712], [-2.622, 8.584, 13.893], [-4.349, 6.288, 14.081], [-6.85, 8.192, 14.238], [-3.299, 3.117, 14.239], [-3.77, 11.748, 14.366], [2.617, 6.472, 14.363], [-0.461, 4.75, 14.466], [-3.848, 9.527, 16.002], [-6.266, 6.286, 15.989], [3.082, 4.667, 16.047], [0.722, 1.316, 16.034], [-1.58, 2.987, 16.065], [-1.588, 7.899, 16.059], [-3.897, 4.641, 16.073], [0.815, 6.293, 16.09], [-6.245, 8.724, 16.747], [0.74, 8.733, 16.733], [3.073, 7.084, 16.818], [-3.916, 7.072, 16.801], [0.729, 3.8, 16.831], [-1.604, 10.373, 16.832], [-1.552, 5.421, 16.845], [-3.899, 11.988, 16.89], [-5.071, 5.47, 17.42], [-5.036, 10.362, 17.412], [-0.392, 2.187, 17.45], [-0.411, 7.097, 17.429], [-2.733, 8.73, 17.458], [-7.373, 7.108, 17.468], [1.924, 5.438, 17.511], [-2.733, 3.813, 17.499], [-4.49, 8.72, 17.815], [2.501, 3.792, 17.833], [-6.794, 5.452, 17.838], [-2.16, 7.072, 17.836], [-4.499, 3.802, 17.85], [0.167, 0.538, 17.866], [0.174, 5.452, 17.871], [-2.154, 2.166, 17.872], [-5.617, 7.127, 18.649], [-0.954, 8.763, 18.655], [-3.287, 5.487, 18.656], [1.354, 2.21, 18.683], [1.343, 7.145, 18.672], [3.675, 5.481, 18.701], [-0.967, 3.845, 18.701], [-3.29, 10.39, 18.688], [-7.923, 6.307, 19.453], [-5.602, 9.568, 19.431], [-0.974, 1.378, 19.444], [1.365, 4.662, 19.46], [-3.29, 3.027, 19.453], [-0.974, 6.309, 19.429], [-5.605, 4.665, 19.438], [-3.296, 7.945, 19.436], [-4.415, 11.257, 20.243], [-6.736, 7.98, 20.246], [2.535, 6.343, 20.244], [0.218, 3.059, 20.246], [0.215, 7.984, 20.242], [-2.102, 4.71, 20.236], [-2.093, 9.622, 20.232], [-4.419, 6.348, 20.227], [-3.807, 9.654, 20.625], [-6.127, 6.384, 20.617], [3.148, 4.737, 20.627], [0.83, 1.458, 20.628], [0.824, 6.383, 20.622], [-1.496, 3.101, 20.63], [-1.495, 8.021, 20.619], [-3.814, 4.748, 20.618], [-4.94, 8.072, 21.397], [-2.618, 11.347, 21.397], [2.02, 3.139, 21.399], [4.34, 6.428, 21.397], [-0.305, 4.783, 21.393], [2.022, 8.067, 21.402], [-2.617, 6.425, 21.392], [-0.3, 9.716, 21.394], [-7.27, 7.222, 22.211], [-4.959, 10.508, 22.203], [-0.314, 2.304, 22.209], [2.002, 5.58, 22.195], [-2.634, 3.945, 22.204], [-0.316, 7.223, 22.202], [-4.955, 5.593, 22.203], [-2.629, 8.861, 22.205], [-3.766, 12.195, 22.975], [-6.088, 8.911, 22.984], [3.197, 7.266, 22.98], [0.878, 3.988, 22.982], [0.882, 8.909, 22.968], [-1.44, 5.63, 22.984], [-1.439, 10.557, 22.969], [-3.759, 7.272, 22.976], [-3.157, 10.595, 23.353], [-5.474, 7.31, 23.363], [3.8, 5.669, 23.361], [1.48, 2.385, 23.377], [1.485, 7.3, 23.365], [-0.835, 4.027, 23.367], [-0.829, 8.951, 23.354], [-3.152, 5.671, 23.364], [-4.295, 8.996, 24.145], [-6.61, 5.708, 24.173], [2.662, 4.076, 24.162], [0.36, 0.791, 24.159], [0.357, 5.694, 24.154], [-1.958, 2.435, 24.163], [-1.963, 7.34, 24.166], [-4.284, 4.069, 24.143]]}}], "notes_on_the_results": {"notes": ["at electron barriers under 0.12 eV the Fermi level is inside r²SCAN's own conduction band, whose electrons may hold the barrier up", "the search could add or remove atoms at the chemical potentials given, as if from a reservoir, and the interface energy includes what that gained; had the two crystals been their only source, with pure elements left over, the same cells would give 1.28 J/m², or less if those elements reacted in turn", "the calculated gap is 0.2 to 0.4 eV narrower than the measured one"]}, "run_times": ["structure search with the learned potential PET-MAD, 8 runs (153 to 239 atoms): 801 to 1,390 s each on 16 vCPUs (AMD EPYC, Intel Xeon).", "r²SCAN relaxation in our DFT code (218 atoms): 209 s on 60 vCPUs (AMD EPYC).", "r²SCAN single point in our DFT code (218 atoms): 737 s on 60 vCPUs (AMD EPYC)."]}